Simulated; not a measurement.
{"formula": "BaAu2GeSeS3", "space_group": "P1", "property": "relaxed structure and formation energy", "method": {"name": "r²SCAN+rVV10", "program": "our DFT code", "known_error": "On compounds with a large volume per atom in our tests, it missed measured formation enthalpies by 0.06 eV per atom and volumes by 1.7% on average. Its competing phases and elements may have used one too. Put on one zero, their energies agreed within 0.13 meV per atom in nine of ten, but about one magnetic run in fifty ended in another state."}, "notes": ["A learned potential took the relaxation's first steps, and DFT finished it. No distortion of lower symmetry was looked for, except any that an order of spins or orbitals brings, so the crystal may be unstable against one.", "The values with spin–orbit coupling rest on a further run, with no atom moved. All the others leave it out. In our tests on six compounds, our DFT code and VASP differed by 0.01 eV per atom on average in the coupling's effect on the formation energy.", "The hull is built from a list of measured and predicted phases of these elements, in the same method. Most of those were relaxed by a learned potential and then loosely by DFT, which in a few left the potential's cell as it was.", "In our tests the cohesive energies of 22 transition metals missed by 0.4 eV per atom on average, and a compound carries its elements' errors in proportion.", "A label such as Au1 counts that element's sites, in the structure's order.", "Our list of phases has no other structure of this formula, so none was compared."], "caution": "Some of these results are doubtful; see the notes after them.", "values": {"formation_energy_eV_per_atom": -0.834, "energy_above_hull_meV_per_atom": 32, "cohesive_energy_eV_per_atom": 4.06, "band_gap_eV": 0.97, "gap_is_direct": false, "least_direct_gap_eV": 1.06, "density_g_per_cm3": 6.37, "volume_Å3_per_atom": 25.37, "magnetic_order": "none", "formation_energy_with_spin_orbit_eV_per_atom": -0.823, "band_gap_with_spin_orbit_eV": 0.92, "least_direct_gap_with_spin_orbit_eV": 1.03, "dimensions_of_bonding": 3, "is_polar": true, "nearest_neighbours_Å": {"Ge–S": 2.24, "Au–S": 2.32, "Ge–Se": 2.37, "Ba–S": 3.25}, "neighbours": {"Ba": "6 S at 3.25 to 3.50 Å and 2 Se at 3.32 and 3.49 Å", "Au1": "3 S (1 at 2.33, 1 at 2.34 and 1 at 3.06 Å, the nearest two 175° apart), 1 Au at 2.91 Å and 1 Se at 3.12 Å [AuS₃Se, with angles of 82 to 175°; 1 more Se at 3.64 Å]", "Au2": "3 S (1 at 2.32, 1 at 3.16 and 1 at 3.17 Å), 1 Se at 2.44 Å and 1 Au at 2.91 Å [AuS₃Se, with angles of 80 to 172°; 2 more S at 3.65 to 3.66 Å]", "Ge": "3 S at 2.24 Å and 1 Se at 2.37 Å [GeS₃Se tetrahedron]", "Se": "1 Ge at 2.37 Å, 2 Au at 2.44 and 3.12 Å and 2 Ba at 3.32 and 3.49 Å", "S1, S2 and S3": "1 Ge at 2.24 Å, 2 Au (1 at 2.32 to 2.34 and 1 at 3.06 to 3.17 Å) and 2 Ba at 3.25 to 3.50 Å"}, "shortest_distances_of_other_pairs_Å": {"Au–Ge": 3.49}, "lowest_mixture_of_other_formulas": [{"formula": "BaGeS3", "space_group": "P2_1/c", "share_of_atoms": 0.625, "formation_energy_eV_per_atom": -1.35, "structure_is_from": "the Materials Project"}, {"formula": "AuSe", "space_group": "C2/m", "share_of_atoms": 0.25, "formation_energy_eV_per_atom": -0.088, "structure_is_from": "the Materials Project"}, {"formula": "Au", "share_of_atoms": 0.125}], "energy_above_that_mixture_meV_per_atom": 32}, "structure": {"cell": {"a": 6.446, "b": 6.433, "c": 6.47, "alpha": 77.91, "beta": 59.81, "gamma": 61.16}, "sites": [["Ba", "1a", 0, 0, 0], ["Au", "1a", 0.4932, 0.3255, 0.6812], ["Au", "1a", 0.5015, 0.6955, 0.3339], ["Ge", "1a", 0.9923, 0.502, 0.512], ["Se", "1a", 0.3791, 0.4968, 0.1607], ["S", "1a", 0.0283, 0.5038, 0.8389], ["S", "1a", 0.6373, 0.8373, 0.5223], ["S", "1a", 0.9596, 0.1734, 0.5017]], "relaxed_in": "r²SCAN+rVV10", "before_relaxation": {"source": "a calculated one from the Open Quantum Materials Database", "space_group": "P1", "cell": {"a": 6.507, "b": 6.553, "c": 6.612, "alpha": 77.76, "beta": 60.56, "gamma": 61.25}, "sites": [["Ba", "1a", 0, 0, 0], ["Au", "1a", 0.4943, 0.3222, 0.6783], ["Au", "1a", 0.5058, 0.6859, 0.3253], ["Ge", "1a", 0.9916, 0.4982, 0.5096], ["Se", "1a", 0.3736, 0.4932, 0.16], ["S", "1a", 0.0335, 0.4975, 0.831], ["S", "1a", 0.6414, 0.8302, 0.5096], ["S", "1a", 0.9552, 0.171, 0.5093]]}}, "notes_on_the_results": {"notes": ["Through its 2 Se and 6 S, Ba shares edges with 8 Au and 2 Ge, and corners with 8 Ba and 4 Ge. Through its 1 Se and 3 S, each Au shares edges with 4 Ba, and corners with 4 Au (Au–S/Se–Au 136 to 144°) and 4 Ge. Through its 1 Se and 3 S, Ge shares edges with 2 Ba, and corners with 4 Ba and 8 Au.", "The formation energy is relative to bcc Ba, fcc Au, diamond Ge, trigonal Se and orthorhombic S₈.", "No moments survive from a start with parallel spins.", "The band gap is indirect, from the zone-boundary point k = (0, 0.5, −0.5) to Γ. The least direct gap lies at the zone-boundary point k = (0, 0.5, −0.5). Here k is in the reciprocal axes of the conventional cell.", "At its size, the gap in r²SCAN+rVV10 is typically 20 to 40% too narrow, by our tests, and can be under half the real one."]}, "run_times": {"relaxation_and_ground_state": ["The learned potential PET-MAD, first guess at the structure, which DFT may not use (8 atoms): 14 s on 4 vCPUs (AMD EPYC).", "Our DFT code, r²SCAN+rVV10 single point, 2 runs (8 atoms): 10 s (4×4×4 k-mesh, spin-polarised) and 10 s (6×6×6 k-mesh) on 16 vCPUs (AMD EPYC).", "Our DFT code, r²SCAN+rVV10 single point (8 atoms, 4×4×4 k-mesh): 22 s on 4 vCPUs (AMD EPYC).", "Our DFT code, r²SCAN+rVV10 relaxation, 2 runs (8 atoms): 10 s (5×5×5 k-mesh, 2 steps) and 13 s (4×4×4 k-mesh, 6 steps) on 16 vCPUs (AMD EPYC).", "Our DFT code, r²SCAN+rVV10 single point with band energies, 3 runs (8 atoms, 5×5×5 k-mesh): from 11 s (bands at 15 k-points) to 22 s (bands at 373 k-points) on 16 vCPUs (AMD EPYC), summing to 48 s.", "Our DFT code, r²SCAN+rVV10+SOC single point with band energies (8 atoms, 4×4×4 k-mesh, bands at 13 k-points): 23 s on 16 vCPUs (AMD EPYC).", "Together these used 33 vCPU-minutes."]}}